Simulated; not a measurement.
{"formula": "Ag3Br2Cl3", "space_group": "Cm", "property": "spin–orbit splittings at the band edges", "method": {"name": "r²SCAN with spin–orbit coupling", "program": "dft", "known_error": "In our tests on 11 semiconductors with no atom heavier than tellurium, r²SCAN's split-off energies were typically 5% under the measured ones (in Carrier and Wei, arXiv:cond-mat/0403409), while its gaps are usually too narrow, and its spin splittings have had only one test against measurement (Sakano et al., arXiv:1205.3005)."}, "notes": ["The bands, and so the gap, were made self-consistent with spin–orbit coupling, with no atom moved.", "Coordinates of k are in the reciprocal axes of the conventional cell."], "caution": "Some of these results are doubtful; see the notes after them.", "structure": {"cell": {"a": 11.3, "b": 6.051, "c": 12.069, "beta": 91.05}, "sites": [["Ag", "2a", 0, 0, 0], ["Ag", "2a", -0.0019, 0, 0.6176], ["Ag", "2a", 0.0598, 0, 0.3077], ["Ag", "2a", 0.6103, 0, 0.8079], ["Ag", "2a", 0.6584, 0, 0.5007], ["Ag", "2a", 0.6694, 0, 0.1132], ["Br", "2a", 0.1933, 0, 0.1288], ["Br", "2a", 0.4717, 0, 0.6275], ["Br", "2a", 0.477, 0, 0.9842], ["Br", "2a", 0.8758, 0, 0.4328], ["Cl", "2a", 0.0805, 0, 0.8096], ["Cl", "2a", 0.1757, 0, 0.4876], ["Cl", "2a", 0.5859, 0, 0.3061], ["Cl", "2a", 0.7841, 0, 0.935], ["Cl", "2a", 0.7762, 0, 0.6765], ["Cl", "2a", 0.8888, 0, 0.1764]], "relaxed_in": "r²SCAN+rVV10", "starting_structure": "a calculated one from the Alexandria database"}, "values": {"r²SCAN_gap_without_the_coupling_eV": 0.15, "r²SCAN_gap_with_the_coupling_eV": 0.11, "valence_top_at": "near k = (0, 0.52, 0)", "conduction_bottom_at": "near k = (0.98, 0, −0.46)", "valence_spin_splitting_meV": 54, "conduction_spin_splitting_meV": 26, "conduction_spin_splitting_coefficient_α_eV_Å": 0.89}, "ground_state": {"method": "r²SCAN+rVV10", "program": "dft", "energy_above_hull_meV_per_atom": 37, "magnetic_order": "none"}, "notes_on_the_results": {"notes": ["r²SCAN's gap with the coupling, 0.11 eV, is well under HSE06's with spin–orbit coupling, 0.34, which can make the spin splittings many times too large.", "Without the coupling, neither edge is a threefold level that lies clear of the other bands, so no split-off energy is given.", "Spins at the valence edge: the band's two branches lie 54 meV apart, with their spins roughly along [0 0 1]. The edge is a valley away from the k-points at which time reversal makes them meet, so it has no linear coefficient. Of such points the band comes nearest to the edge at the zone-boundary point k = (0.5, 0.5, 0), 34 meV lower, near which its branches part by 2αk, with α of 0.08 eV Å roughly along [2 −3 3], under 0.05 roughly along [3 2 −1], and next to nothing at right angles to both.", "Spins at the conduction edge: the band's two branches lie 26 meV apart. The edge lies 0.024 Å⁻¹ from the zone-boundary point k = (1, 0, −0.5), where time reversal makes them meet, and 14 meV lower than the band there. Near that point they part by 2αk, with a linear coefficient α of 0.89 eV Å roughly along [0 0 1] and next to nothing across it. The spins keep mostly to one axis, along [0 1 0]. Their component along it makes up 100% of their squared length, with each direction of k weighted by its splitting squared. Rashba's pattern makes up 49% of the spins' squared length, with the same weights.", "The remaining notes are on the crystal's structure and ground state.", "The crystal's relaxation moved far from the starting structure.", "Another structure of this formula, one from Alexandria in space group Cm too but with its atoms arranged differently, lies 9 meV per atom below the crystal.", "In r²SCAN+rVV10, a gap as narrow as this crystal's is often half the real one, or less."]}, "run_times": {"this_property": ["r²SCAN single point (16 atoms, 24 k-points): 26 s on 4 vCPUs (Intel Xeon).", "r²SCAN single point (16 atoms, 96 k-points): 19 s on 16 vCPUs (Intel Xeon).", "r²SCAN single point with band energies, 5 runs (16 atoms, 60 k-points): from 14 s (bands at 62 k-points) to 49 s (bands at 117 k-points) on 16 vCPUs, summing to 2.3 min.", "r²SCAN+SOC single point with band energies (16 atoms, 50 k-points, with a search for the band edges over many further k-points): 2.3 min on 16 vCPUs (Intel Xeon).", "Together these used 80 vCPU-minutes."]}}